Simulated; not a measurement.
{"formula": "RbNa2BO3", "space_group": "Pmmn", "property": "point defect", "of": {"defect": "Na on Rb's site"}, "method": {"name": "r²SCAN supercell at one k-point, searched from several starting structures in PBEsol, corrected for its size, and set against HSE06's band edges", "program": "VASP 6.6.1, with our DFT code for the band edges and the permittivity, and pydefect 0.10.1 for the correction"}, "notes": ["Charges from +2 to −2 were calculated, in a supercell of 56 atoms whose images lie 10.0 Å apart. There, at one mean-value k-point, away from Γ, VASP relaxed 18 defect structures with PBEsol, and then, with r²SCAN, the best at each charge that the defect held. A relaxation stops, often at its first step in the second functional, once it is predicted to gain under 4 meV more in the first or 8 meV in the second, and that gain is counted. One that runs out of steps may have up to 50 meV left. The size correction (after Kumagai and Oba) uses a static permittivity of 6.0 to 7.1 by axis.", "O₂ is taken as no richer than at 1000 K and 1 bar, and all else is at 0 K.", "An electron that might trap itself beside it wasn't sought. Only the nearest neighbours are listed, so longer bonds may be left out. HSE06 often makes so wide a gap too narrow, by a few tenths of an eV or, in the widest, by over 2 eV, so levels may lie further from one edge or both than is given, and one just inside the true gap may be missed. The edges' error also passes into the formation energies of charged states, and of those with a shallow or localised carrier.", "The remaining notes are on the crystal's structure and ground state.", "The gap in r²SCAN is typically 20 to 30% too narrow, by our tests."], "caution": "Some of these results are doubtful; see the notes after them.", "values": {"host_band_gap_eV": 4.85, "stable_charges": [0], "transition_levels": [], "formation_energy_with_fermi_level_at_valence_band_top_eV": {"0": 0.31, "-1": 5.18}, "formation_energy_with_fermi_level_in_mid_gap_eV": 0.31, "growth_for_these_energies": {"favours_the_defect": "most", "chemical_potentials_from_elements_at_0_K_eV": {"Na": -1.48, "Rb": -1.47}, "in_equilibrium_with": ["solid Na₃BO₃ from the Materials Project"]}, "opposite_growth": {"chemical_potentials_from_elements_at_0_K_eV": {"Na": -1.48, "Rb": -1.15}, "in_equilibrium_with": ["solid Rb₃BO₃ (structure by analogy)"], "adds_to_formation_energy_eV": 0.32}}, "structure": {"origin_choice": 2, "cell": {"a": 5.668, "b": 6.084, "c": 5.526}, "sites": [["Rb", "2a", 0.25, 0.25, 0.1104], ["Na", "4e", 0.25, 0.5187, 0.6343], ["B", "2b", 0.25, 0.75, 0.2133], ["O", "2b", 0.25, 0.75, 0.9639], ["O", "4f", 0.5398, 0.25, 0.655]], "relaxed_in": "r²SCAN", "starting_structure": "a measured one from the Crystallography Open Database"}, "ground_state": {"method": "r²SCAN", "program": "our DFT code", "energy_above_hull_meV_per_atom": 0, "magnetic_order": "none"}, "notes_on_the_results": {"notes": ["Aligned by the mean electrostatic potential, HSE06's valence-band top lies 0.83 eV below r²SCAN's, and its conduction-band bottom 0.16 eV above r²SCAN's, whose gap is 3.86 eV with the supercell's settings. Unless it is said below, a deep level stays put while those edges move, so its depth changes by that edge's shift.", "No negative state was found to be stable in the gap (though the crossing (0/−1) lies only 0.02 eV inside the conduction band).", "At a charge of 0, it has 6 O at 2.54 to 3.31 Å, 4 Na at 2.62 to 3.61 Å and 3 B at 2.95 to 3.05 Å, where Rb had 8 O at 2.86 to 3.43 Å, 4 B at 3.09 to 3.35 Å and 8 Na at 3.10 to 3.46 Å (of which 4 Na are now 3.69 to 3.88 Å away, 1 B is now 3.50 Å away and 2 O are now 3.93 to 3.98 Å away), and lies 0.7 Å off the site. At a charge of +1 the defect has the localised hole. It is shared by two O, which close from 2.38 to 2.22 Å and hold 43% of its orbital each.", "The following capture's numbers are only for information, and aren't settled, since the energy of one of its two charges isn't. At a charge of +1 the defect can capture an electron from the conduction-band bottom, which frees 4.07 eV. The atoms then move, by 2.5 amu^½ Å in mass-weighted distance, and give 1.14 eV to phonons, so the emission peaks at 2.93 eV. Of that relaxation, 0.51 eV is the correction for the cell's size, mostly for the ions' polarisation beyond it. The motion and its forces are only those within the cell. By the forces that set off that motion, the phonons' mean energy is 82 meV, and so the Huang–Rhys factor is 14. That makes the band 0.72 eV wide at half its height in the cold, and 0.75 eV at 300 K. The two states' parabolas cross 1.9 eV up, which is the classical barrier to capture without light. Any error in HSE06's gap passes into these energies.", "A hole traps itself beside it by 0.78 eV, and in the perfect crystal by 0.66 eV, so the defect hardly binds it, and the energy and levels at a charge of +1 aren't counted.", "These numbers aren't settled, and are only for information. With the Fermi level at the valence-band top, the formation energy came out at −0.47 eV at a charge of +1 and 11.23 eV at −2. A localised carrier's energy is from an orbital of the distorted cell without it, and moves with its band edge from r²SCAN to HSE06. Counted from the valence-band top, the runs put the level (+1/0) at 0.78 eV."], "on_the_method": {"known_error": "This sort of defect wasn't checked systematically, but donors' levels deeper than 0.1 eV were 0.4 eV from measured ones on average, and anion vacancies' 0.6 eV; formation energies were 0.5 eV off for Schottky and Frenkel pairs, nearly all in halides, and a like calculation of neutral oxygen vacancies was 0.8 eV off."}}, "run_times": {"this_property": ["Our DFT code, r²SCAN single point (14 atoms, 54 k-points): 8 s on 4 vCPUs (AMD EPYC).", "Our DFT code, HSE06 single point (14 atoms, 36 k-points): 22 s on 16 vCPUs (AMD EPYC).", "Our DFT code, r²SCAN single point with band energies (14 atoms, 108 k-points, bands at 4 k-points): 9 s on 4 vCPUs (AMD EPYC).", "Our DFT code, r²SCAN DFPT Γ-point phonons, permittivity and Born charges with their ground state (14 atoms, 54 k-points, further k-points of its own for the field's response): 25 s on 16 vCPUs (AMD EPYC).", "pydefect, finite-size charge corrections, 34 runs: 2 to 3 s each on 4 vCPUs (AMD EPYC), summing to 77 s.", "Its runs, timed or not, include those on the perfect crystal, and any on an element, but not those behind its hull of competing phases."]}}